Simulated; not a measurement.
{"formula": "AgCoInF6", "space_group": "P-31c", "property": "infrared spectrum", "method": {"name": "r²SCAN+U (U = 2.3 eV on Co), from the harmonic vibrations at Γ and the Born charges, with those charges from Berry phases, and with the electronic permittivity in HSE06", "program": "dft", "known_error": "In our tests of r²SCAN on 200 measured infrared and Raman lines of 41 crystals, half of the frequencies were within 1.6% and nine in ten within 7%, soft ones worst, but no intensity was compared with a measurement; none of those tests was on a magnet."}, "notes": ["In our tests HSE06's electronic permittivity was 5% below the measured one in MnO, and 7 to 25% below PBEsol+U's in four oxides.", "By symmetry, the optical modes are 3A1g + 8Eg, seen in Raman spectra alone; 5A2u + 9Eu, seen in infrared spectra alone; and 4A1u + 5A2g, seen in neither.", "Only a few kinds of bond are examined in naming a mode's motion, so it may also stretch others.", "The lines are at their harmonic, transverse frequencies. Stability away from Γ wasn't calculated. Intensities are areas, averaged over directions and for a mole of the formula as it's written. A relative one has the largest as 100, and is null where symmetry forbids the line. Brackets give the direction of the field that is absorbed. Only the main shares of the kinetic energy are given.", "The remaining notes are on the crystal's structure and ground state.", "In our tests on five chlorides and bromides, the gap in r²SCAN with a U was up to 1.5 eV too narrow. We have tested no fluoride, whose gap may be several eV too narrow.", "r²SCAN+U can choose the wrong magnetic order, or give one to a crystal that really has none."], "caution": "The crystal's structure or ground state is in some doubt; see the notes after the results.", "values": {"infrared_active_lines": 14, "strongest_line_cm-1": 360, "its_intensity_km_per_mol": 582, "total_intensity_km_per_mol": 1732, "highest_polar_longitudinal_frequency_cm-1": 499, "lines": [{"frequency_cm-1": 47, "symmetry": "Eg", "relative_intensity": null, "raman_active": true, "kinetic_energy": "In 41%, F 39%, Co 20%"}, {"frequency_cm-1": 63, "symmetry": "A2g", "relative_intensity": null, "raman_active": false, "kinetic_energy": "In 54%, F 40%"}, {"frequency_cm-1": 68, "symmetry": "A2u (∥ c)", "relative_intensity": 7, "raman_active": false, "kinetic_energy": "Ag 54%, F 42%"}, {"frequency_cm-1": 74, "symmetry": "Eu (⊥ c)", "relative_intensity": 0, "raman_active": false, "kinetic_energy": "Ag 81%, F 19%"}, {"frequency_cm-1": 90, "symmetry": "A2g", "relative_intensity": null, "raman_active": false, "kinetic_energy": "Co 59%, In 21%, F 20%"}, {"frequency_cm-1": 96, "symmetry": "A1u", "relative_intensity": null, "raman_active": false, "kinetic_energy": "Ag 99%"}, {"frequency_cm-1": 99, "symmetry": "Eu (⊥ c)", "relative_intensity": 3, "raman_active": false, "kinetic_energy": "Ag 50%, F 37%"}, {"frequency_cm-1": 99, "symmetry": "Eu (⊥ c)", "relative_intensity": 4, "raman_active": false, "kinetic_energy": "F 55%, Ag 39%"}, {"frequency_cm-1": 102, "symmetry": "A2u (∥ c)", "relative_intensity": 0, "raman_active": false, "kinetic_energy": "In 45%, Co 41%"}, {"frequency_cm-1": 118, "symmetry": "Eg", "relative_intensity": null, "raman_active": true, "kinetic_energy": "F 97%"}, {"frequency_cm-1": 170, "symmetry": "A2u (∥ c)", "relative_intensity": 0, "raman_active": false, "kinetic_energy": "F 60%, Ag 17%, Co 16%"}, {"frequency_cm-1": 175, "symmetry": "Eu (⊥ c)", "relative_intensity": 22, "raman_active": false, "kinetic_energy": "F 85%"}, {"frequency_cm-1": 179, "symmetry": "A1u", "relative_intensity": null, "raman_active": false, "kinetic_energy": "F 99%"}, {"frequency_cm-1": 183, "symmetry": "A2g", "relative_intensity": null, "raman_active": false, "kinetic_energy": "F 82%"}, {"frequency_cm-1": 188, "symmetry": "Eg", "relative_intensity": null, "raman_active": true, "kinetic_energy": "F 84%, In 16%"}, {"frequency_cm-1": 195, "symmetry": "A1g", "relative_intensity": null, "raman_active": true, "kinetic_energy": "F 100%"}, {"frequency_cm-1": 225, "symmetry": "Eg", "relative_intensity": null, "raman_active": true, "kinetic_energy": "Co 39%, F 37%, In 24%"}, {"frequency_cm-1": 225, "symmetry": "Eu (⊥ c)", "relative_intensity": 1, "raman_active": false, "kinetic_energy": "Co 43%, F 29%, In 27%"}, {"frequency_cm-1": 266, "symmetry": "Eg", "relative_intensity": null, "raman_active": true, "kinetic_energy": "F 91%", "motion": "stretches Co–F"}, {"frequency_cm-1": 278, "symmetry": "Eu (⊥ c)", "relative_intensity": 6, "raman_active": false, "kinetic_energy": "F 92%", "motion": "stretches Co–F"}, {"frequency_cm-1": 330, "symmetry": "A2u (∥ c)", "relative_intensity": 41, "raman_active": false, "kinetic_energy": "F 73%, Co 25%", "motion": "stretches Co–F"}, {"frequency_cm-1": 340, "symmetry": "Eg", "relative_intensity": null, "raman_active": true, "kinetic_energy": "F 97%", "motion": "stretches In–F"}, {"frequency_cm-1": 348, "symmetry": "Eu (⊥ c)", "relative_intensity": 42, "raman_active": false, "kinetic_energy": "F 88%", "motion": "stretches Co–F and In–F"}, {"frequency_cm-1": 355, "symmetry": "Eg", "relative_intensity": null, "raman_active": true, "kinetic_energy": "F 71%, Co 27%", "motion": "stretches Co–F"}, {"frequency_cm-1": 360, "symmetry": "A2g", "relative_intensity": null, "raman_active": false, "kinetic_energy": "F 83%, Co 17%", "motion": "stretches Co–F"}, {"frequency_cm-1": 360, "symmetry": "Eu (⊥ c)", "relative_intensity": 100, "raman_active": false, "kinetic_energy": "F 81%, Co 17%", "motion": "stretches Co–F and In–F"}, {"frequency_cm-1": 408, "symmetry": "A1g", "relative_intensity": null, "raman_active": true, "kinetic_energy": "F 100%", "motion": "stretches Co–F"}, {"frequency_cm-1": 408, "symmetry": "A1u", "relative_intensity": null, "raman_active": false, "kinetic_energy": "F 99%", "motion": "stretches Co–F"}, {"frequency_cm-1": 409, "symmetry": "A2u (∥ c)", "relative_intensity": 31, "raman_active": false, "kinetic_energy": "F 84%, In 15%", "motion": "stretches In–F"}, {"frequency_cm-1": 437, "symmetry": "Eg", "relative_intensity": null, "raman_active": true, "kinetic_energy": "F 83%, In 16%", "motion": "stretches In–F"}, {"frequency_cm-1": 445, "symmetry": "Eu (⊥ c)", "relative_intensity": 40, "raman_active": false, "kinetic_energy": "F 85%", "motion": "stretches In–F"}, {"frequency_cm-1": 467, "symmetry": "A2g", "relative_intensity": null, "raman_active": false, "kinetic_energy": "F 76%, In 17%", "motion": "stretches In–F"}, {"frequency_cm-1": 474, "symmetry": "A1u", "relative_intensity": null, "raman_active": false, "kinetic_energy": "F 100%", "motion": "stretches In–F"}, {"frequency_cm-1": 474, "symmetry": "A1g", "relative_intensity": null, "raman_active": true, "kinetic_energy": "F 100%", "motion": "stretches In–F"}]}, "structure": {"cell": {"a": 5.545, "c": 9.928}, "sites": [["Ag", "2b", 0, 0, 0], ["Co", "2c", "1/3", "2/3", 0.25], ["In", "2d", "2/3", "1/3", 0.25], ["F", "12i", 0.0051, 0.3668, 0.1417]], "relaxed_in": "r²SCAN+U (U = 2.3 eV on Co)", "starting_structure": "a calculated one from the Alexandria database"}, "ground_state": {"method": "r²SCAN+U", "program": "dft", "energy_above_hull_meV_per_atom": 43, "magnetic_order": "ferromagnetic", "kind_of_order_is_decided_in_this_method": false}, "notes_on_the_results": {"notes": ["The Born charges, as means over directions and each element's atoms, are 1.38 for Ag, 2.12 for Co, 3.09 for In and −1.10 for F. A line's dipole needn't follow from the mean Born charges, since their principal values run from −1.35 to −0.65 for F.", "The remaining notes are on the crystal's structure and ground state.", "The magnetic order is undecided, since the lowest states are too close to rank with confidence."]}, "run_times": {"this_property": ["r²SCAN+U finite-difference Γ-point phonons with their ground state (18 atoms, 75 k-points, spin-polarised): 6.7 min on 16 vCPUs (Intel Xeon).", "r²SCAN+U single point with Berry-phase polarisation (18 atoms, 108 k-points, spin-polarised): 64 s on 4 vCPUs (Intel Xeon).", "r²SCAN+U single point with Berry-phase polarisation, 9 runs (18 atoms, 108 k-points, spin-polarised): 48 s to 1.9 min each on 16 vCPUs (Intel Xeon), summing to 11 min.", "HSE06 single point (18 atoms, 32 k-points, spin-polarised): 1.7 min on 16 vCPUs (Intel Xeon).", "HSE06 DFPT permittivity and Born charges with their ground state (18 atoms, 32 k-points, further k-points of its own for the field's response, spin-polarised): 13 min on 32 vCPUs (Intel Xeon).", "Together these used 12 vCPU-hours."]}}